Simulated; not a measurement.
{"material": "amorphous AlTaO₄ on monolayer WS₂", "family": "amorphous insulators on monolayer channels", "design": {"channel": "WS2", "host": "Ta", "guest": "Al", "share": 0.5, "nitrogen": 0}, "what": "one periodic stack of amorphous AlTaO₄ and monolayer WS₂, with two interfaces", "formula": "Al20Ta20W12H8O84S24", "method": "A stack is periodic, with one perfect trigonal prismatic sheet of 12 formula units between the two faces of a film of the insulator. The film was melted and quenched alone by the learned potential PET-MAD, with every mass set to 25 u, and four hydrogens on each face, which extra anions balance (two H₂O in an oxide). Restraints kept it within 21 Å, the anions apart, and each hydrogen on an anion near its face. That potential, with D3's dispersion, laid the sheet on the film and set the stack's height. Then r²SCAN+rVV10 relaxed its atoms for up to about eight steps at Γ, and r²SCAN at one other k-point lined up the sheet and the film's middle by the potentials at their atoms. The insulator's edges are medians over 6 cells of the glass alone, which PET-MAD quenched and r²SCAN relaxed. They are from PBE0 with 1/ε∞ of exact exchange, in one snapshot of PET-MAD's zero-point and 300 K vibrations. The sheet is cut from the 2H crystal, as r²SCAN+rVV10 relaxes that. Its edges are the free sheet's in HSE06, each moved as spin–orbit coupling moves r²SCAN's. The code is our DFT code, but for the crystal, the spin–orbit shifts and the glass's ε∞, which are VASP's.", "check_against_measurements": {"summary": "This method failed its check, against 20 barriers for holes by photoemission on MoS₂ and WS₂ of one or more layers. A change of insulator was 1.31 eV off (root mean square), where 0.5 was allowed and predicting no change gives 1.28. The values were 1.0 eV off, and the worst, one each of TiO₂ and ZnO, 2.5 eV. Three changes of channel on silica were 0.95 eV off, against 0.57. Six conduction edges by internal photoemission were from 0.4 eV too low to 1.4 eV too high. These figures are from before hydrogen was tethered to the anions in the melt. The channel's gap, which the barrier for electrons subtracts, is unchecked, as are the density, the permittivity and the bonds.", "properties": {}}, "caveats": ["The barriers rest on the dipoles of the film's faces, which the potential and the assumed amount of hydrogen set, and the standard errors leave that out. The potential feels no long-range field, and nothing keeps a film unpolarised. So a stack's barriers are for the film's middle, between faces whose own can differ by 2 eV. An insulator that is grown on a sheet may meet it quite differently, and its screening of the sheet's gap isn't included.", "A stack has a gap if r²SCAN gives it over 0.3 eV at its one k-point. The others are averaged in, and the mean is unsound if they are the majority.", "By our own rule, a cell is partly crystallised if its cations' strongest Bragg peak is over half a perfect crystal's. Glassy ones have 0.15 to 0.4 of it, and some lie between.", "The hybrid's gaps of these glasses can miss those of real films by about 2 eV either way. Silica's is 9.9 eV against a measured 8.9 (Afanas'ev and Stesmans, 2000).", "The quick quench leaves defects in some films, such as molecules of water, or silicon with under four anions."], "against_photoemission": "This very pair wasn't compared. In the check's Al₂O₃ on monolayer WS₂, the barrier for holes is 0.32 eV above one group's measured value. This design may miss by another amount.", "this_stack": {"electron_barrier_ev": 1.875, "hole_barrier_ev": 2.396, "r2scan_gap_at_one_k_point_ev": 2.439}, "mean_of_all_stacks": {"electron_barrier_ev": 1.162, "hole_barrier_ev": 3.11, "percent_with_a_gap": 100.0}, "partly_crystallised": false, "strongest_bragg_peak_of_the_cations": 0.183, "closest_pair_across_without_hydrogen": {"atoms": "S–Al", "angstrom": 2.53}, "hydrogens_on_no_anion": 0, "oxygens_with_two_or_more_hydrogens": 2, "quench_ps": 14.4, "structure_from_learned_potential": {"lattice_angstrom": [[10.97, 0.0, 0.0], [-5.485, 9.5, 0.0], [0.0, 0.0, 25.851]], "sites_fractional": [["W", 0.1911, 0.694, 0.0537], ["S", 0.8589, 0.3601, 0.9932], ["S", 0.8569, 0.3609, 0.1142], ["W", 0.3577, 0.0265, 0.0533], ["S", 0.0248, 0.6925, 0.9926], ["S", 0.0216, 0.6934, 0.1122], ["W", 0.1913, 0.1937, 0.054], ["S", 0.8596, 0.8616, 0.993], ["S", 0.8578, 0.8601, 0.1129], ["W", 0.3577, 0.5274, 0.054], ["S", 0.0256, 0.1967, 0.9945], ["S", 0.0239, 0.193, 0.1145], ["W", 0.5242, 0.8606, 0.053], ["S", 0.1908, 0.5269, 0.9941], ["S", 0.1911, 0.5287, 0.1148], ["W", 0.5241, 0.36, 0.0535], ["S", 0.1918, 0.0284, 0.9927], ["S", 0.1904, 0.0257, 0.1137], ["W", 0.69, 0.6934, 0.0527], ["S", 0.3574, 0.3606, 0.9933], ["S", 0.3581, 0.3604, 0.1142], ["W", 0.8575, 0.028, 0.0533], ["S", 0.5229, 0.6929, 0.9926], ["S", 0.5254, 0.695, 0.1136], ["W", 0.6908, 0.1933, 0.0534], ["S", 0.3569, 0.8599, 0.9926], ["S", 0.3575, 0.8604, 0.1138], ["W", 0.857, 0.5264, 0.0531], ["S", 0.5245, 0.1939, 0.9929], ["S", 0.5241, 0.1937, 0.1138], ["W", 0.0255, 0.8606, 0.0526], ["S", 0.6911, 0.5264, 0.9932], ["S", 0.6909, 0.5281, 0.1134], ["W", 0.0247, 0.3613, 0.0546], ["S", 0.6915, 0.0274, 0.9925], ["S", 0.6909, 0.0269, 0.1137], ["O", 0.6707, 0.3697, 0.476], ["O", 0.8684, 0.6154, 0.5417], ["O", 0.9883, 0.3967, 0.6215], ["O", 0.0282, 0.0941, 0.5858], ["Ta", 0.1127, 0.6816, 0.3822], ["Al", 0.7077, 0.7644, 0.4265], ["O", 0.0931, 0.3877, 0.8867], ["O", 0.4511, 0.8954, 0.6302], ["Al", 0.6048, 0.7853, 0.8379], ["O", 0.5782, 0.9698, 0.3598], ["Al", 0.2976, 0.5669, 0.5784], ["O", 0.1367, 0.0283, 0.7718], ["Al", 0.8956, 0.88, 0.8947], ["Ta", 0.8501, 0.5596, 0.7645], ["Ta", 0.0502, 0.9899, 0.4178], ["O", 0.3969, 0.3873, 0.3666], ["Ta", 0.4411, 0.9838, 0.6937], ["O", 0.4764, 0.8247, 0.8592], ["Ta", 0.8267, 0.0789, 0.7513], ["O", 0.0351, 0.0365, 0.3434], ["O", 0.7608, 0.1963, 0.573], ["O", 0.8735, 0.1868, 0.6874], ["Ta", 0.4982, 0.3263, 0.5137], ["O", 0.4142, 0.1288, 0.7326], ["O", 0.4328, 0.4147, 0.4699], ["Ta", 0.1093, 0.1656, 0.2824], ["O", 0.4067, 0.6389, 0.5222], ["O", 0.3752, 0.5755, 0.6381], ["O", 0.6095, 0.9203, 0.5328], ["O", 0.3096, 0.1887, 0.539], ["Al", 0.4317, 0.9148, 0.8175], ["O", 0.9618, 0.7366, 0.7356], ["O", 0.7192, 0.7681, 0.8818], ["Ta", 0.3909, 0.2086, 0.3844], ["O", 0.7881, 0.2321, 0.8649], ["O", 0.0384, 0.6496, 0.4512], ["O", 0.2789, 0.0595, 0.3437], ["Ta", 0.9849, 0.533, 0.5761], ["O", 0.7224, 0.1651, 0.4497], ["O", 0.6271, 0.542, 0.6545], ["O", 0.9718, 0.5968, 0.8196], ["Al", 0.5108, 0.5552, 0.3361], ["O", 0.0776, 0.478, 0.2556], ["O", 0.1114, 0.0066, 0.2548], ["Ta", 0.6236, 0.0114, 0.5936], ["O", 0.3802, 0.2737, 0.8237], ["O", 0.8381, 0.2464, 0.3398], ["O", 0.1915, 0.6675, 0.8828], ["O", 0.0588, 0.5131, 0.3504], ["O", 0.1292, 0.7639, 0.3093], ["O", 0.0665, 0.9413, 0.6587], ["O", 0.7063, 0.6093, 0.7721], ["O", 0.5246, 0.1507, 0.5336], ["O", 0.581, 0.4669, 0.561], ["Al", 0.6689, 0.2266, 0.8174], ["Al", 0.0942, 0.9109, 0.3144], ["Ta", 0.321, 0.0976, 0.7946], ["O", 0.9801, 0.1998, 0.7936], ["O", 0.4058, 0.1495, 0.4498], ["O", 0.6758, 0.6741, 0.3673], ["Ta", 0.5319, 0.4688, 0.8006], ["Ta", 0.903, 0.9493, 0.6294], ["Al", 0.0053, 0.3548, 0.31], ["O", 0.1416, 0.9591, 0.4751], ["Al", 0.2045, 0.2314, 0.5791], ["O", 0.7322, 0.9587, 0.6308], ["O", 0.2239, 0.4662, 0.4369], ["O", 0.2898, 0.3069, 0.2575], ["Al", 0.0592, 0.631, 0.2609], ["Al", 0.3179, 0.4734, 0.49], ["O", 0.8186, 0.7726, 0.6031], ["O", 0.848, 0.429, 0.7154], ["O", 0.4323, 0.6541, 0.3319], ["O", 0.4922, 0.0963, 0.8301], ["O", 0.7081, 0.1516, 0.7646], ["O", 0.8297, 0.54, 0.3863], ["O", 0.7791, 0.4365, 0.614], ["O", 0.9791, 0.2066, 0.2579], ["O", 0.877, 0.5428, 0.275], ["O", 0.3678, 0.8778, 0.4896], ["O", 0.8964, 0.417, 0.5115], ["Ta", 0.9535, 0.2226, 0.8651], ["O", 0.2548, 0.8916, 0.8206], ["Al", 0.742, 0.5793, 0.5978], ["O", 0.8654, 0.9314, 0.4333], ["O", 0.6035, 0.4985, 0.2952], ["O", 0.6739, 0.3843, 0.8002], ["O", 0.3018, 0.7684, 0.3924], ["Al", 0.0984, 0.7523, 0.8512], ["Ta", 0.3141, 0.0031, 0.5126], ["O", 0.129, 0.3129, 0.3365], ["Ta", 0.7832, 0.5919, 0.3233], ["Al", 0.4643, 0.7877, 0.3737], ["O", 0.5733, 0.2423, 0.3636], ["O", 0.3121, 0.2887, 0.6354], ["Ta", 0.4382, 0.4594, 0.6654], ["Al", 0.0217, 0.9131, 0.7253], ["O", 0.2355, 0.9279, 0.5759], ["Ta", 0.6814, 0.1553, 0.38], ["O", 0.4253, 0.4266, 0.7369], ["O", 0.4927, 0.6062, 0.8188], ["O", 0.7527, 0.6613, 0.4644], ["O", 0.8958, 0.7893, 0.2974], ["Al", 0.2274, 0.3564, 0.392], ["Ta", 0.8441, 0.5584, 0.47], ["Al", 0.4772, 0.8033, 0.4917], ["O", 0.2346, 0.3923, 0.5508], ["O", 0.0126, 0.6747, 0.6246], ["O", 0.8898, 0.9595, 0.7091], ["Ta", 0.8115, 0.3086, 0.6568], ["O", 0.7211, 0.9181, 0.7935], ["O", 0.1343, 0.725, 0.2053], ["O", 0.614, 0.1442, 0.6581], ["O", 0.1768, 0.6186, 0.5645], ["O", 0.0472, 0.8341, 0.3827], ["O", 0.016, 0.8291, 0.8826], ["O", 0.2496, 0.8804, 0.6868], ["O", 0.4628, 0.8973, 0.7508], ["Al", 0.1432, 0.8456, 0.6321], ["O", 0.1958, 0.19, 0.4177], ["Al", 0.7277, 0.2505, 0.51], ["O", 0.6069, 0.5042, 0.8806], ["O", 0.552, 0.78, 0.4336], ["O", 0.946, 0.0586, 0.8922], ["H", 0.3601, 0.2891, 0.2428], ["H", 0.8746, 0.8166, 0.2648], ["H", 0.0879, 0.4422, 0.2229], ["H", 0.1589, 0.8222, 0.2054], ["H", 0.5355, 0.4621, 0.9071], ["H", 0.6571, 0.6148, 0.8856], ["H", 0.2961, 0.7121, 0.8801], ["H", 0.1503, 0.562, 0.8834]]}, "structure_after_r2scan": {"lattice_angstrom": [[10.97, 0.0, 0.0], [-5.485, 9.5, 0.0], [0.0, 0.0, 25.851]], "sites_fractional": [["W", 0.2304, 0.7406, 0.0477], ["S", 0.898, 0.4076, 0.9872], ["S", 0.8967, 0.408, 0.1089], ["W", 0.3971, 0.0741, 0.0472], ["S", 0.0643, 0.7394, 0.9865], ["S", 0.0637, 0.7437, 0.1065], ["W", 0.2303, 0.2405, 0.0478], ["S", 0.8951, 0.9056, 0.9875], ["S", 0.8982, 0.9076, 0.1076], ["W", 0.3966, 0.5739, 0.0488], ["S", 0.064, 0.2424, 0.9878], ["S", 0.0635, 0.2399, 0.1088], ["W", 0.5635, 0.9074, 0.0479], ["S", 0.2307, 0.5729, 0.988], ["S", 0.2298, 0.5748, 0.1094], ["W", 0.5643, 0.4075, 0.0481], ["S", 0.2317, 0.0757, 0.986], ["S", 0.2299, 0.073, 0.1079], ["W", 0.7287, 0.7393, 0.0481], ["S", 0.3974, 0.4082, 0.9875], ["S", 0.3968, 0.4062, 0.1089], ["W", 0.8968, 0.075, 0.0476], ["S", 0.5615, 0.7393, 0.9877], ["S", 0.5638, 0.7413, 0.1091], ["W", 0.7306, 0.2408, 0.0478], ["S", 0.3972, 0.9069, 0.9867], ["S", 0.3965, 0.9078, 0.1083], ["W", 0.8974, 0.5745, 0.0478], ["S", 0.5646, 0.2415, 0.9869], ["S", 0.5633, 0.2399, 0.1083], ["W", 0.065, 0.9081, 0.0462], ["S", 0.7311, 0.5743, 0.9876], ["S", 0.731, 0.5742, 0.109], ["W", 0.064, 0.4077, 0.0485], ["S", 0.7299, 0.0742, 0.9868], ["S", 0.7304, 0.0741, 0.1086], ["O", 0.6702, 0.345, 0.4921], ["O", 0.8489, 0.5876, 0.5482], ["O", 0.9747, 0.3699, 0.6292], ["O", 0.0121, 0.0986, 0.5897], ["Ta", 0.0991, 0.6649, 0.3853], ["Al", 0.6888, 0.7452, 0.4303], ["O", 0.09, 0.3997, 0.8777], ["O", 0.4329, 0.8844, 0.6243], ["Al", 0.5888, 0.7791, 0.839], ["O", 0.5687, 0.9481, 0.3615], ["Al", 0.2958, 0.5547, 0.5839], ["O", 0.1304, 0.0328, 0.7714], ["Al", 0.8918, 0.8914, 0.8896], ["Ta", 0.8502, 0.5662, 0.7648], ["Ta", 0.0296, 0.9666, 0.4181], ["O", 0.3844, 0.3668, 0.3757], ["Ta", 0.425, 0.9714, 0.6877], ["O", 0.4507, 0.8102, 0.8558], ["Ta", 0.8115, 0.0655, 0.7494], ["O", 0.0124, 0.0126, 0.3444], ["O", 0.7542, 0.1805, 0.5624], ["O", 0.8594, 0.1437, 0.6785], ["Ta", 0.4819, 0.2825, 0.5277], ["O", 0.4024, 0.1207, 0.7256], ["O", 0.4334, 0.3855, 0.4821], ["Ta", 0.1085, 0.153, 0.2872], ["O", 0.3951, 0.6214, 0.5257], ["O", 0.4029, 0.5702, 0.636], ["O", 0.5873, 0.9123, 0.5227], ["O", 0.2816, 0.1566, 0.5445], ["Al", 0.424, 0.9096, 0.8116], ["O", 0.9644, 0.7401, 0.734], ["O", 0.7142, 0.7774, 0.881], ["Ta", 0.3721, 0.184, 0.3954], ["O", 0.784, 0.2346, 0.853], ["O", 0.0184, 0.6375, 0.4532], ["O", 0.2524, 0.0317, 0.3573], ["Ta", 0.9731, 0.5029, 0.5836], ["O", 0.7433, 0.1693, 0.4435], ["O", 0.6635, 0.5523, 0.6602], ["O", 0.9659, 0.6014, 0.8209], ["Al", 0.4917, 0.5281, 0.3407], ["O", 0.0698, 0.4647, 0.2614], ["O", 0.1123, 0.9951, 0.26], ["Ta", 0.5976, 0.0061, 0.5828], ["O", 0.3822, 0.2745, 0.8189], ["O", 0.8174, 0.2273, 0.332], ["O", 0.1911, 0.6778, 0.8791], ["O", 0.0408, 0.4907, 0.3579], ["O", 0.1135, 0.7433, 0.3118], ["O", 0.0573, 0.9492, 0.6611], ["O", 0.7153, 0.6239, 0.7781], ["O", 0.4747, 0.0944, 0.548], ["O", 0.5221, 0.4004, 0.5827], ["Al", 0.6651, 0.2276, 0.8058], ["Al", 0.0682, 0.8834, 0.3159], ["Ta", 0.3178, 0.0979, 0.7894], ["O", 0.9704, 0.1957, 0.7864], ["O", 0.3931, 0.1241, 0.4597], ["O", 0.6606, 0.6565, 0.3704], ["Ta", 0.5306, 0.4708, 0.7952], ["Ta", 0.8826, 0.961, 0.6335], ["Al", 0.9954, 0.3389, 0.3138], ["O", 0.1162, 0.9313, 0.475], ["Al", 0.1928, 0.2169, 0.5867], ["O", 0.7021, 0.9387, 0.6188], ["O", 0.2252, 0.4488, 0.4442], ["O", 0.2952, 0.2994, 0.2696], ["Al", 0.0378, 0.6091, 0.2639], ["Al", 0.3189, 0.4506, 0.497], ["O", 0.8319, 0.7882, 0.6059], ["O", 0.8601, 0.4325, 0.7184], ["O", 0.4158, 0.629, 0.3332], ["O", 0.4934, 0.0934, 0.8205], ["O", 0.7113, 0.1693, 0.7475], ["O", 0.7924, 0.503, 0.3949], ["O", 0.7749, 0.4084, 0.6186], ["O", 0.9856, 0.1964, 0.2582], ["O", 0.8618, 0.5171, 0.2849], ["O", 0.327, 0.8379, 0.493], ["O", 0.9256, 0.4209, 0.5135], ["Ta", 0.9519, 0.2316, 0.8578], ["O", 0.251, 0.8942, 0.8158], ["Al", 0.7983, 0.6097, 0.6142], ["O", 0.8461, 0.9113, 0.4346], ["O", 0.5862, 0.4694, 0.3018], ["O", 0.6675, 0.384, 0.7916], ["O", 0.2894, 0.7514, 0.394], ["Al", 0.0965, 0.7605, 0.8495], ["Ta", 0.2757, 0.9639, 0.5181], ["O", 0.1103, 0.2899, 0.3436], ["Ta", 0.7636, 0.5666, 0.3306], ["Al", 0.4495, 0.7655, 0.374], ["O", 0.55, 0.2131, 0.3695], ["O", 0.2974, 0.2711, 0.6426], ["Ta", 0.4633, 0.4464, 0.6546], ["Al", 0.0131, 0.9149, 0.7266], ["O", 0.1805, 0.8804, 0.5769], ["Ta", 0.6713, 0.1377, 0.377], ["O", 0.4519, 0.4303, 0.7284], ["O", 0.4856, 0.603, 0.816], ["O", 0.7324, 0.6432, 0.4699], ["O", 0.8758, 0.7608, 0.2966], ["Al", 0.2128, 0.3351, 0.3983], ["Ta", 0.8269, 0.5446, 0.4757], ["Al", 0.4475, 0.7763, 0.4909], ["O", 0.2282, 0.379, 0.5569], ["O", 0.9769, 0.6528, 0.6313], ["O", 0.8634, 0.9357, 0.7139], ["Ta", 0.7977, 0.288, 0.6679], ["O", 0.6966, 0.9262, 0.7966], ["O", 0.0976, 0.6914, 0.206], ["O", 0.6037, 0.133, 0.6525], ["O", 0.1688, 0.6035, 0.5822], ["O", 0.0138, 0.8015, 0.3834], ["O", 0.0139, 0.8421, 0.8776], ["O", 0.2328, 0.8638, 0.6851], ["O", 0.4575, 0.8928, 0.7449], ["Al", 0.1068, 0.829, 0.6378], ["O", 0.1768, 0.1679, 0.4236], ["Al", 0.7734, 0.2572, 0.5029], ["O", 0.6077, 0.4985, 0.8773], ["O", 0.5282, 0.7516, 0.4344], ["O", 0.9432, 0.0704, 0.8875], ["H", 0.3728, 0.2895, 0.2576], ["H", 0.8293, 0.8144, 0.2909], ["H", 0.0854, 0.431, 0.2291], ["H", 0.1239, 0.789, 0.2044], ["H", 0.5334, 0.4524, 0.9027], ["H", 0.6543, 0.6031, 0.884], ["H", 0.299, 0.7235, 0.8737], ["H", 0.1482, 0.572, 0.8782]]}, "definitions": "The barrier for holes is the channel's valence edge less the insulator's, and that for electrons is the insulator's conduction edge less the channel's. By our own rule, the glass's valence edge passes over one filled level for every 20 anions, which in oxides usually puts it 0.2 to 0.7 eV under the highest, and with nitrogen can put it further. Its conduction edge passes over up to as many empty levels that are spread over fewer than ten atoms.", "run_times": ["r²SCAN and HSE06 on the channel in our DFT code, 2 runs (3 to 12 atoms): 22 to 28 s each on 16 vCPUs (AMD EPYC, Intel Xeon).", "melt, quench and vibrations of the glass with PET-MAD, 6 runs (108 atoms): 1,697 to 1,790 s each on 4 vCPUs (AMD EPYC).", "r²SCAN relaxation of the glass in our DFT code, 6 runs (108 atoms): 125 to 575 s each on 16 vCPUs (AMD EPYC).", "levels of the glass in our DFT code, once with HSE06 and twice with dielectric-dependent PBE0, 6 runs (108 atoms): 189 to 618 s each on 16 vCPUs (AMD EPYC, Intel Xeon).", "melt and quench of the film with PET-MAD, 16 runs (132 atoms): 754 to 1,590 s each on 4 vCPUs (Intel Xeon).", "relaxation of the sheet on the film with PET-MAD and D3, 16 runs (168 atoms): 321 to 772 s each on 4 vCPUs (AMD EPYC).", "r²SCAN+rVV10 relaxation of the stack in our DFT code, 16 runs (168 atoms): 78 to 304 s each on 16 vCPUs (AMD EPYC, Intel Xeon)."]}